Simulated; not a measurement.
{"formula": "C4H12AlLi", "space_group": "P2_1/c", "property": "electric field gradients and quadrupole couplings", "method": {"name": "r²SCAN+rVV10", "program": "dft", "known_error": "In our tests on 74 crystals, 83 quadrupole couplings of various elements lay typically 10% from the measured ones, and within 25% four times in five, though small ones can be far off."}, "notes": ["The gradients are for atoms at rest. Vzz is the tensor's principal value of largest size. A coupling is the size of eQVzz/h, for the isotope's tabulated quadrupole moment Q (Stone, IAEA, INDC(NDS)-0833, 2021). A site's number counts its element's sites in the structure's order.", "Our tests had no ²H. Where water or a CH₃, NH₃ or NH₄ group turns, a measured coupling is an average, and can be far smaller.", "The remaining notes are on the crystal's structure and ground state.", "The gap in r²SCAN+rVV10 is typically 20 to 30% too narrow, by our tests."], "values": {"sites": {"Li": {"Vzz_1e21_V_per_m2": 0.087, "asymmetry": 0.79, "isotope": "7Li", "quadrupole_coupling_size_MHz": 0.084, "highest_NQR_line_MHz": 0.046}, "Al": {"Vzz_1e21_V_per_m2": 0.84, "asymmetry": 0.43, "Vzz_axis": "at 83° to its shortest bond (to C)", "isotope": "27Al", "quadrupole_coupling_size_MHz": 2.97, "highest_NQR_line_MHz": 0.861}, "C1": {"Vzz_1e21_V_per_m2": -2.3, "asymmetry": 0.13}, "C2": {"Vzz_1e21_V_per_m2": -2.31, "asymmetry": 0.16}, "C3": {"Vzz_1e21_V_per_m2": -2.6, "asymmetry": 0.03}, "C4": {"Vzz_1e21_V_per_m2": -2.52, "asymmetry": 0.08}, "H1": {"Vzz_1e21_V_per_m2": 2.85, "asymmetry": 0.05, "isotope": "2H", "quadrupole_coupling_size_MHz": 0.197, "highest_NQR_line_MHz": 0.15}, "H2": {"Vzz_1e21_V_per_m2": 2.8, "asymmetry": 0.08, "isotope": "2H", "quadrupole_coupling_size_MHz": 0.193, "highest_NQR_line_MHz": 0.149}, "H3": {"Vzz_1e21_V_per_m2": 2.87, "asymmetry": 0.06, "isotope": "2H", "quadrupole_coupling_size_MHz": 0.198, "highest_NQR_line_MHz": 0.152}, "H4": {"Vzz_1e21_V_per_m2": 2.79, "asymmetry": 0.08, "isotope": "2H", "quadrupole_coupling_size_MHz": 0.193, "highest_NQR_line_MHz": 0.149}, "H5": {"Vzz_1e21_V_per_m2": 2.8, "asymmetry": 0.02, "isotope": "2H", "quadrupole_coupling_size_MHz": 0.194, "highest_NQR_line_MHz": 0.146}, "H6": {"Vzz_1e21_V_per_m2": 2.85, "asymmetry": 0.06, "isotope": "2H", "quadrupole_coupling_size_MHz": 0.197, "highest_NQR_line_MHz": 0.151}, "H7": {"Vzz_1e21_V_per_m2": 2.84, "asymmetry": 0.07, "isotope": "2H", "quadrupole_coupling_size_MHz": 0.196, "highest_NQR_line_MHz": 0.151}, "H8": {"Vzz_1e21_V_per_m2": 2.86, "asymmetry": 0.06, "isotope": "2H", "quadrupole_coupling_size_MHz": 0.197, "highest_NQR_line_MHz": 0.151}, "H9": {"Vzz_1e21_V_per_m2": 2.88, "asymmetry": 0.06, "isotope": "2H", "quadrupole_coupling_size_MHz": 0.199, "highest_NQR_line_MHz": 0.152}, "H10": {"Vzz_1e21_V_per_m2": 2.82, "asymmetry": 0.04, "isotope": "2H", "quadrupole_coupling_size_MHz": 0.195, "highest_NQR_line_MHz": 0.148}, "H11": {"Vzz_1e21_V_per_m2": 2.85, "asymmetry": 0.04, "isotope": "2H", "quadrupole_coupling_size_MHz": 0.197, "highest_NQR_line_MHz": 0.149}, "H12": {"Vzz_1e21_V_per_m2": 2.86, "asymmetry": 0.06, "isotope": "2H", "quadrupole_coupling_size_MHz": 0.198, "highest_NQR_line_MHz": 0.151}}}, "structure": {"cell": {"a": 6.199, "b": 11.378, "c": 10.474, "beta": 117.81}, "sites": [["Li", "4e", 0.1671, 0.0651, 0.2731], ["Al", "4e", 0.2045, 0.6929, 0.254], ["C", "4e", 0.0949, 0.1558, 0.4363], ["C", "4e", 0.201, 0.6027, 0.4203], ["C", "4e", 0.1968, 0.6337, 0.7848], ["C", "4e", 0.5048, 0.6429, 0.241], ["H", "4e", 0.0306, 0.6096, 0.791], ["H", "4e", 0.0481, 0.6082, 0.4457], ["H", "4e", 0.0422, 0.1931, 0.5142], ["H", "4e", 0.1425, 0.0642, 0.4724], ["H", "4e", 0.1974, 0.5927, 0.6903], ["H", "4e", 0.2498, 0.5096, 0.4248], ["H", "4e", 0.2648, 0.2014, 0.4583], ["H", "4e", 0.3528, 0.6434, 0.5144], ["H", "4e", 0.3578, 0.6052, 0.883], ["H", "4e", 0.3882, 0.0858, 0.1664], ["H", "4e", 0.4478, 0.5935, 0.1403], ["H", "4e", 0.6149, 0.7189, 0.243]], "relaxed_in": "r²SCAN+rVV10", "starting_structure": "a calculated one from the Materials Project"}, "ground_state": {"method": "r²SCAN+rVV10", "program": "dft", "energy_above_hull_meV_per_atom": 45, "magnetic_order": "none"}, "notes_on_the_results": {"notes": ["By Löwdin's projections, Al's p orbital along the axis of Vzz holds 0.42 electrons, and the two across it 0.47 each on average. These counts move charge from anions to cations, so they compare only between sites with like neighbours, and to about 0.03 electron. In our tests an imbalance of under 0.2 electron followed the gradient poorly."]}, "run_times": {"this_property": ["r²SCAN+rVV10 single point with electric field gradients (72 atoms, 60 k-points): 21 s on 16 vCPUs (Intel Xeon).", "r²SCAN+rVV10 single point (72 atoms, 60 k-points): 35 s on 16 vCPUs (Intel Xeon).", "Together these used 15 vCPU-minutes."]}}